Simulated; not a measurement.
{"formula": "CrV3O9", "space_group": "C2/c", "property": "dielectric response", "method": {"name": "r²SCAN+U (U = 1 eV on Cr and 1 eV on V) finite displacements for the vibrations and the Born charges, by forces and Berry phases, and HSE06 perturbation theory for the electronic permittivity, at 0 K, in its magnetic order", "program": "dft", "known_error": "In our tests of this method on magnetic insulators in which HSE06 gave a value, most of them with a U, the electronic permittivity was typically 5% from the measured one (12 crystals, whose mean errors reached 10%), and the static one typically 7% (15, many measured at room temperature, whose mean errors reached 21%)."}, "notes": ["Perturbation theory here doesn't take r²SCAN with spin, so the electronic permittivity is HSE06's, on the same structure.", "The indices and the reflectance, at normal incidence, hold well below the gap and above the vibrations, and the polarisability is by Clausius and Mossotti's relation. A single permittivity is a mean over directions, and the single index and the reflectance follow from the mean electronic permittivity. The principal indices are listed lowest first, and the birefringence is their spread.", "Tensors have x along a and y in the plane of a and b, and a Born tensor is that of the atom at its site's listed position, with a row for each direction of the field. An element's sites are numbered in the structure's order.", "The listed frequencies are harmonic, at Γ and transverse, with each degenerate set given once. Stability away from Γ wasn't calculated.", "The remaining notes are on the crystal's structure and ground state.", "In our tests on oxides, the gap in r²SCAN with a U missed measured ones by 0.5 eV on average, and was about as often too wide as too narrow.", "r²SCAN+U can choose the wrong magnetic order, or give one to a crystal that really has none."], "values": {"static_permittivity": 8.76, "electronic_permittivity": 4.04, "ionic_permittivity": 4.72, "refractive_index": 2.01, "principal_refractive_indices": [1.994, 2.008, 2.026], "birefringence": 0.032, "reflectance_below_the_gap": 0.113, "electronic_polarisability_Å3_per_formula_unit": 23.4, "static_permittivity_tensor": [[8.69, 0, -0.1], [0, 9.27, 0], [-0.1, 0, 8.32]], "electronic_permittivity_tensor": [[4.03, 0, 0.02], [0, 4.11, 0], [0.02, 0, 3.98]], "born_charges_e": [{"site": "Cr", "mean": 4.6, "tensor": [[4.71, 0.28, -1.03], [-0.75, 4.56, -0.08], [1.06, 0.5, 4.53]]}, {"site": "V1", "mean": 4.98, "tensor": [[5.17, 0, 0.77], [0, 5.59, 0], [-0.38, 0, 4.18]]}, {"site": "V2", "mean": 4.9, "tensor": [[4.76, -0.82, 0.37], [0.57, 4.9, 0.09], [-0.53, 0.48, 5.03]]}, {"site": "O1", "mean": -2.48, "tensor": [[-1.22, -0.71, -1.64], [-0.89, -1.64, -2.13], [-1.78, -2.02, -4.57]]}, {"site": "O2", "mean": -2.45, "tensor": [[-2.78, 2.63, 0.58], [2.56, -3.85, -0.63], [0.87, -1.02, -0.72]]}, {"site": "O3", "mean": -2.06, "tensor": [[-1.72, 1.0, -1.18], [1.06, -2.1, 1.81], [-1.06, 1.45, -2.36]]}, {"site": "O4", "mean": -1.98, "tensor": [[-0.76, 0.08, 0.24], [0.39, -2.2, -1.76], [0.34, -1.89, -2.98]]}, {"site": "O5", "mean": -1.96, "tensor": [[-3.84, -0.69, 0.95], [-0.91, -0.99, 0.21], [0.94, 0.11, -1.04]]}], "infrared_active_frequencies_cm-1": [42, 90, 96, 100, 118, 135, 160, 173, 187, 195, 215, 227, 243, 261, 263, 270, 283, 293, 316, 316, 327, 333, 344, 359, 375, 382, 400, 411, 432, 437, 499, 547, 680, 762, 814, 826, 866, 876, 881, 971, 983, 991], "permittivity_that_each_adds": [0.03, 0.0, 0.02, 0.0, 0.0, 0.0, 0.0, 0.02, 0.01, 0.02, 0.0, 0.0, 0.03, 0.03, 0.01, 0.03, 0.29, 0.24, 0.01, 0.27, 0.16, 0.13, 0.14, 0.08, 0.07, 0.08, 0.08, 0.28, 0.14, 0.0, 0.14, 0.05, 0.49, 0.58, 0.53, 0.12, 0.36, 0.13, 0.11, 0.01, 0.02, 0.0], "other_optical_frequencies_cm-1": [79, 118, 142, 160, 162, 170, 194, 194, 223, 255, 266, 275, 283, 292, 299, 315, 341, 361, 380, 392, 419, 477, 486, 519, 569, 762, 820, 887, 888, 963, 973, 985, 1018], "highest_polar_longitudinal_frequency_cm-1": 1057}, "structure": {"cell": {"a": 13.934, "b": 6.939, "c": 9.947, "beta": 125.88}, "sites": [["Cr", "4c", 0.25, 0.25, 0], ["V", "4e", 0, 0.4809, 0.25], ["V", "8f", 0.1233, 0.1024, 0.1819], ["O", "4a", 0, 0, 0], ["O", "8f", 0.0745, 0.3309, 0.1967], ["O", "8f", 0.1003, 0.3832, 0.9093], ["O", "8f", 0.1645, 0.0346, 0.8443], ["O", "8f", 0.2339, 0.1266, 0.1638]], "relaxed_in": "r²SCAN+U (U = 1 eV on Cr and 1 eV on V)", "starting_structure": "a calculated one from the Alexandria database"}, "ground_state": {"method": "r²SCAN+U", "program": "dft", "energy_above_hull_meV_per_atom": 16, "magnetic_order": "antiferromagnetic"}, "notes_on_the_results": {"notes": ["Of the 4.72 that the ions add to the mean permittivity, 0.58 comes from the vibration at 762 cm⁻¹ (kinetic energy 74% O and 24% V), 0.53 from that at 814 cm⁻¹ (72% O and 28% V) and 0.49 from that at 680 cm⁻¹ (82% O and 18% V). The lowest vibration that adds 0.1 or more is at 283 cm⁻¹ (66% O and 28% Cr), and adds 0.29. The polar vibrations' mean frequency, weighted by what each adds and taken over inverse squares, is 438 cm⁻¹. That leaves out those under 195 cm⁻¹, which together add only 0.09.", "The lowest optical vibration's kinetic energy is 80% O and 11% V, and the highest one's 74% O and 26% V.", "The structure's symmetry forbids piezoelectricity.", "For comparison, the crystal was relaxed again and calculated wholly in PBEsol, with a U of 2.8 eV on Cr and 2.4 eV on V. Its volume there is 0.8% larger. Its gap on the k-mesh is then 1.79 eV. That gives a mean electronic permittivity of 4.81 and a static one of 9.45, with the lowest vibration at 46 cm⁻¹. That relaxation, and any run in PBEsol with phonons or Berry phases, count in this record's times, but not in its values."]}, "run_times": {"this_property": ["r²SCAN+U finite-difference Γ-point phonons with their ground state (26 atoms, 45 k-points, spin-polarised): 26 min on 16 vCPUs (AMD EPYC).", "r²SCAN+U single point with Berry-phase polarisation, 40 runs (26 atoms, 5×5×5 k-mesh, spin-polarised): 30 s to 1.9 min each on 16 vCPUs (AMD EPYC), summing to 50 min.", "HSE06 single point (26 atoms, 16 k-points, spin-polarised): 58 s on 16 vCPUs (AMD EPYC).", "HSE06 DFPT permittivity and Born charges with their ground state (26 atoms, 16 k-points, further k-points of its own for the field's response, spin-polarised): 7.3 min on 32 vCPUs (AMD EPYC).", "PBEsol+U single point, 2 runs (26 atoms, spin-polarised): 11 s (30 k-points) and 26 s (108 k-points) on 16 vCPUs (AMD EPYC).", "PBEsol+U relaxation (26 atoms, 30 k-points, spin-polarised, 5 steps): 21 s on 16 vCPUs (AMD EPYC).", "PBEsol+U single point with band energies, 3 runs (26 atoms, 108 k-points, spin-polarised): from 41 s (bands at 30 k-points) to 48 s (bands at 122 k-points) on 16 vCPUs (AMD EPYC), summing to 2.2 min.", "PBEsol+U DFPT Γ-point phonons, permittivity and Born charges with their ground state (26 atoms, 45 k-points, further k-points of its own for the field's response, spin-polarised): 5.0 min on 16 vCPUs (AMD EPYC).", "Together these used 27 vCPU-hours."]}}